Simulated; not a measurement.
{"formula": "BaN2", "space_group": "I4/mmm", "property": "Bader charges", "method": {"name": "r²SCAN, with Bader's analysis of the density", "program": "our DFT code", "known_error": "In our tests on over 100 crystals, our DFT code's and VASP's mean charges of an element differed by 0.01 e in the median, and by about 0.3 e at most, in perchlorates, where our DFT code's match a calculation with all the electrons."}, "notes": ["A Bader charge is not an oxidation state: in a salt it's usually smaller, and in an alloy it also counts how the atoms share the space.", "Our own script averages the atoms' charges, and gives any maximum of the density on a bond between two like atoms of a non-metal or metalloid to those atoms.", "Electrons between the atoms, as in an electride, count as an atom's unless the density has a maximum there.", "The remaining notes are on the crystal's structure and ground state.", "r²SCAN makes azides too stable beside N₂. So an azide can seem stable though the real one would release energy by giving off N₂."], "caution": "The crystal's structure or ground state is in some doubt; see the notes after the results.", "values": {"mean_charges_e": {"Ba": 1.45, "N": -0.73}, "mean_basin_volumes_Å3": {"Ba": 25.2, "N": 15.4}}, "structure": {"cell": {"a": 4.103, "c": 6.65}, "sites": [["Ba", "2a", 0, 0, 0], ["N", "4e", 0, 0, 0.4065]], "relaxed_in": "r²SCAN", "starting_structure": "a calculated one from the Alexandria database"}, "ground_state": {"method": "r²SCAN", "program": "our DFT code", "energy_above_hull_meV_per_atom": 0, "magnetic_order": "antiferromagnetic"}, "notes_on_the_results": {"notes": ["The remaining notes are on the crystal's structure and ground state.", "Only some starts reach its moments, and DFT often gives such a metal moments that the real one lacks, so this one's may not be real.", "The ground state's bands, in r²SCAN, touch or overlap only slightly, and that functional can close a real gap."]}, "run_times": {"this_property": ["Our DFT code, r²SCAN single point with Bader charges (6 atoms, 720 k-points, spin-polarised): 33 s on 4 vCPUs (Intel Xeon)."]}}